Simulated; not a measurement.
{"formula": "LiCe2ScS5", "space_group": "Cmc2_1", "property": "relaxed structure and formation energy", "method": {"name": "r²SCAN", "program": "dft", "known_error": "On compounds other than oxides and halides in our tests, it missed measured formation enthalpies by 0.06 eV per atom and volumes by 1.6% on average. Its competing phases and elements may have used any of our builds. Put on one zero, their energies agreed within 0.13 meV per atom in nine of ten, but about one magnetic run in fifty ended in another state."}, "notes": ["DFT took every step of the relaxation. No distortion of lower symmetry was looked for, except any that an order of spins or orbitals brings, so the crystal may be unstable against one.", "The hull is built from a list of measured and predicted phases of these elements, in the same method. Most of those were relaxed by a learned potential and then loosely by DFT, which in a few left the potential's cell as it was.", "In our tests the cohesive energies of 22 transition metals missed by 0.4 eV per atom on average, and a compound carries its elements' errors in proportion.", "A label such as Ce1 counts that element's sites, in the structure's order.", "The formation energy is relative to bcc Li, fcc Ce, hcp Sc (ferromagnetic in r²SCAN, unlike the real metal; the moments lower that metal by about 40 meV per Sc atom) and orthorhombic S₈.", "Our list of phases has no other structure of this formula, so none was compared.", "r²SCAN leaves the 4f electron of trivalent Ce at the Fermi level, which can make an insulator a metal. A partly filled 4f shell has several states in r²SCAN, and a calculation can end in one that is up to 0.1 eV per atom above the lowest.", "Beside the open 4f shell of trivalent Ce, Eu or Yb, the gap in r²SCAN usually opens at the 4f levels, and was 4 to 8 times too narrow in our tests on five oxides.", "r²SCAN can choose the wrong magnetic order, or give one to a crystal that really has none.", "The moment on Ce is the spin alone, without the orbital moment, which opposes the spin and is usually larger."], "caution": "Some of these results are doubtful; see the notes after them.", "values": {"formation_energy_eV_per_atom": -2.193, "energy_above_hull_meV_per_atom": 51, "cohesive_energy_eV_per_atom": 5.34, "band_gap_eV": 0.17, "gap_is_direct": true, "least_direct_gap_eV": 0.17, "density_g_per_cm3": 4.33, "volume_Å3_per_atom": 21.0, "magnetic_order": "ferromagnetic", "kind_of_order_is_decided_in_this_method": false, "net_moment_μB_per_formula_unit": 2.0, "dimensions_of_bonding": 3, "is_polar": true, "nearest_neighbours_Å": {"Li–S": 2.29, "Sc–S": 2.47, "Ce–S": 2.87}, "neighbours": {"Li": "5 S (3 at 2.29 to 2.32 and 2 at 2.71 to 3.02 Å) [distorted LiS₅ trigonal bipyramid]", "Ce1 and Ce2": "8 S at 2.87 to 3.18 Å", "Sc": "6 S at 2.47 to 2.66 Å [ScS₆ octahedron, angles 83 to 97°]", "S1": "1 Li at 2.32 Å and 4 Ce (2 at 2.87 and 2 at 2.89 Å)", "S2": "1 Sc at 2.60 Å, 4 Ce (2 at 2.98 and 2 at 3.05 Å) and 1 Li at 3.02 Å", "S3": "2 Sc at 2.63 Å, 1 Li at 2.71 Å and 3 Ce (1 at 3.02 and 2 at 3.18 Å)", "S4": "2 Sc at 2.66 Å and 3 Ce (1 at 2.91 and 2 at 2.95 Å)", "S5": "2 Li at 2.29 Å, 1 Sc at 2.47 Å and 2 Ce at 2.97 and 3.06 Å"}, "shortest_distances_of_other_pairs_Å": {"Li–Sc": 3.28, "Ce–Sc": 3.62, "Li–Ce": 3.93, "Li–Li": 3.94, "Ce–Ce": 3.94, "Sc–Sc": 3.94}, "lowest_mixture_of_other_formulas": [{"formula": "Ce2S3", "space_group": "Pnma", "share_of_atoms": 0.556, "formation_energy_eV_per_atom": -2.422, "structure_is_from": "the Materials Project"}, {"formula": "LiScS2", "space_group": "R-3m", "share_of_atoms": 0.444, "formation_energy_eV_per_atom": -2.023, "structure_is_from": "the Materials Project"}], "energy_above_that_mixture_meV_per_atom": 51}, "structure": {"cell": {"a": 3.944, "b": 16.322, "c": 11.741}, "sites": [["Li", "4a", 0, 0.0423, 0], ["Ce", "4a", 0, 0.3704, 0.1637], ["Ce", "4a", 0, 0.3937, 0.7815], ["Sc", "4a", 0, 0.3004, 0.4564], ["S", "4a", 0, 0.0033, 0.6868], ["S", "4a", 0, 0.1414, 0.4658], ["S", "4a", 0, 0.1904, 0.104], ["S", "4a", 0, 0.2162, 0.8065], ["S", "4a", 0, 0.4463, 0.4019]], "relaxed_in": "r²SCAN", "before_relaxation": {"source": "a calculated one from the Alexandria database", "space_group": "Cmc2_1", "cell": {"a": 3.907, "b": 16.171, "c": 11.677}, "sites": [["Li", "4a", 0, 0.0408, 0], ["Ce", "4a", 0, 0.3698, 0.1634], ["Ce", "4a", 0, 0.3929, 0.7807], ["Sc", "4a", 0, 0.3, 0.4564], ["S", "4a", 0, 0.0042, 0.6883], ["S", "4a", 0, 0.1399, 0.4661], ["S", "4a", 0, 0.1889, 0.1065], ["S", "4a", 0, 0.2156, 0.8051], ["S", "4a", 0, 0.4474, 0.3987]]}}, "notes_on_the_results": {"notes": ["Through its 5 S, Li shares edges with 6 Ce and 2 Sc, and corners with 2 Li (Li–S–Li 119°), 3 Ce and 1 Sc. Through its 8 S, Ce1 shares faces with 3 Ce and 1 Sc, edges with 2 Li, 3 Ce and 2 Sc, and corners with 3 Li, 4 Ce and 2 Sc. Through its 8 S, Ce2 shares faces with 3 Ce, edges with 4 Li, 3 Ce and 3 Sc, and corners with 4 Ce and 3 Sc. Through its 6 S, Sc shares a face with 1 Ce, edges with 2 Li, 5 Ce and 2 Sc, and corners with 1 Li and 5 Ce.", "The magnetic order is undecided, since the lowest states are too close to rank with confidence.", "A distortion to a lower symmetry shifts atoms by up to 0.02 Å, which is averaged out in the structure that is given. Before that averaging, Ce1 has 8 S at 2.85 to 3.07 Å.", "The band gap is direct, at the zone-boundary point k = (0, 1, 0). Both edges of the gap belong to the majority spin. The valence bands are as high at a point near k = (0.04, 0.59, 0.01), to within 0.01 eV. Here k is in the reciprocal axes of the conventional cell."]}, "run_times": {"relaxation_and_ground_state": ["The learned potential PET-MAD, first guess at the structure, which DFT may not use (18 atoms): 15 s on 4 vCPUs (AMD EPYC).", "r²SCAN single point, 2 runs (18 atoms, 24 k-points, spin-polarised): 2.8 to 3.9 min each on 4 vCPUs (Intel Xeon).", "r²SCAN single point, 40 runs (spin-polarised): from 76 s (18 atoms, 120 k-points, light settings) to 45 min (36 atoms, 72 k-points, light settings) on 16 vCPUs, summing to 9.7 h.", "r²SCAN relaxation, 4 runs (18 atoms, spin-polarised): from 4.6 min (81 k-points, 5 steps) to 7.1 min (120 k-points, 7 steps) on 16 vCPUs (Intel Xeon), summing to 23 min.", "r²SCAN relaxation, 4 runs (36 atoms, spin-polarised): from 16 min (24 k-points, 6 steps) to 28 min (60 k-points, 6 steps) on 32 vCPUs, summing to 83 min.", "r²SCAN single point, 9 runs: from 10 s (18 atoms, 144 k-points, light settings) to 4.0 min (36 atoms, 60 k-points, spin-polarised) on 16 vCPUs, summing to 20 min.", "r²SCAN single point (18 atoms, 120 k-points, light settings): 27 s on 4 vCPUs (Intel Xeon).", "r²SCAN single point, with its SCF unconverged, 3 runs (36 atoms, spin-polarised): from 6.3 min (60 k-points) to 16 min (72 k-points, light settings) on 16 vCPUs (Intel Xeon), summing to 36 min.", "r²SCAN relaxation, with its SCF unconverged, 4 runs (36 atoms, spin-polarised): from 2.9 min (24 k-points) to 19 min (36 k-points) on 16 vCPUs (Intel Xeon), summing to 45 min.", "r²SCAN relaxation, 5 runs (36 atoms, spin-polarised): from 63 s (24 k-points, 6 steps) to 3.4 min (60 k-points, 5 steps) on 16 vCPUs, summing to 11 min.", "r²SCAN single point with band energies, 2 runs (18 atoms, 112 k-points, spin-polarised): 4.7 min (bands at 129 k-points) and 30 min (bands at 46 k-points) on 16 vCPUs.", "Together these used 244 vCPU-hours."]}}